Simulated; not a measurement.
{"formula": "VPt14Zn", "space_group": "P4/mmm", "property": "Bader charges", "method": {"name": "r²SCAN, with Bader's analysis of the density", "program": "our DFT code", "known_error": "In our tests on over 100 crystals, our DFT code's and VASP's mean charges of an element differed by 0.01 e in the median, and by about 0.3 e at most, in perchlorates, where our DFT code's match a calculation with all the electrons."}, "notes": ["Sites are numbered by element in the order of the structure's list, and are given only where an element's atoms differ by 0.05 e or more.", "A Bader charge is not an oxidation state: in a salt it's usually smaller, and in an alloy it also counts how the atoms share the space.", "Our own script averages the atoms' charges, and gives any maximum of the density on a bond between two like atoms of a non-metal or metalloid to those atoms.", "The values leave out spin–orbit coupling.", "The remaining notes are on the crystal's structure and ground state.", "r²SCAN can give a metal moments that are too large, or that the real one lacks, and can choose the wrong order."], "caution": "Some of these results are doubtful; see the notes after them.", "values": {"mean_charges_e": null}, "structure": {"cell": {"a": 5.515, "c": 7.892}, "sites": [["V", "1a", 0, 0, 0], ["Pt", "1b", 0, 0, 0.5], ["Pt", "1d", 0.5, 0.5, 0.5], ["Pt", "2e", 0, 0.5, 0.5], ["Pt", "2f", 0, 0.5, 0], ["Pt", "8r", 0.2482, 0.2482, 0.2416], ["Zn", "1c", 0.5, 0.5, 0]], "relaxed_in": "r²SCAN", "starting_structure": "a calculated one from the Alexandria database"}, "ground_state": {"method": "r²SCAN", "program": "our DFT code", "energy_above_hull_meV_per_atom": 26, "magnetic_order": "antiferromagnetic"}, "notes_on_the_results": {"notes": ["A run for this analysis departs from the ground state's: a moment differs by 1.07 μB. So one of the two isn't converged, or they are in different states. For that reason its figures, which follow, don't count as the crystal's values.", "Bader charges, in e, as each element's mean: V +1.47, Pt −0.16 and Zn +0.83.", "Where an element's atoms differ, their charges by site are: Pt1 −0.01, Pt2 −0.09, Pt3 −0.05, Pt4 −0.28 and Pt5 −0.19.", "The atoms' regions have mean volumes, in Å³, of: V 8.9, Pt 15.8 and Zn 9.5."]}, "run_times": {"this_property": ["Our DFT code, r²SCAN single point with Bader charges, 2 runs (32 atoms, 432 k-points, spin-polarised): 2.3 to 2.5 min each on 16 vCPUs (AMD EPYC)."]}}